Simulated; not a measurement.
{"formula": "Hf3Ge2", "space_group": "P4/mbm", "property": "relaxed structure and ground state", "method": {"name": "PBEsol", "program": "dft", "in_general": "The crystal is relaxed with density functional theory in a plane-wave PAW code, using PBEsol, a GGA functional, with spin. DFT starts from a learned potential's guess (PET-MAD or PET-OMat) where that lies near the starting structure, and from the starting structure too where the guess goes far. A few collinear magnetic orders are tried wherever a moment survives, and the relaxation keeps the starting symmetry unless such an order lowers it. All this is at 0 K, for perfectly ordered crystals, without zero-point energy, spin–orbit coupling, a Hubbard U or long-range dispersion forces."}, "values": {"volume_Å3_per_atom": 18.32, "density_g_per_cm3": 12.34, "formation_energy_eV_per_atom": -0.771, "band_gap_eV": 0.0, "magnetic_order": "none"}, "structure": {"cell": {"a": 7.078, "c": 3.657}, "sites": [["Hf", "2a", 0, 0, 0], ["Hf", "4h", 0.1705, 0.6705, 0.5], ["Ge", "4g", 0.3697, 0.8697, 0]], "relaxed_in": "PBEsol", "starting_structure": "a calculated one from the Materials Project", "before_relaxation": {"space_group": "P4/mbm", "cell": {"a": 7.1, "c": 3.701}, "sites": [["Hf", "2a", 0, 0, 0], ["Hf", "4h", 0.17, 0.67, 0.5], ["Ge", "4g", 0.3695, 0.8695, 0]]}}, "notes_on_the_results": {"notes": ["Relaxed Hf₃Ge₂: space group P4/mbm, 10 atoms in the primitive cell, 18.32 Å³ per atom, 12.34 g/cm³", "Neighbours: Hf1 has 4 Ge at 2.77 Å and 10 Hf (8 at 3.20 and 2 at 3.66 Å). Hf2 has 6 Ge (2 at 2.71 and 4 at 2.82 Å) and 5 Hf (4 at 3.20 and 1 at 3.41 Å). Ge has 1 Ge at 2.61 Å and 8 Hf (2 at 2.71, 2 at 2.77 and 4 at 2.82 Å).", "Formation energy: −0.771 eV per atom, from hcp Hf (space group P6_3/mmc) and Ge (space group Fd-3m).", "Magnetism: no moments. No lower state came from starting with parallel or opposed spins.", "Band gap (PBEsol): none, so it is a metal. The density of states at the Fermi level, averaged over about 0.1 eV, is 0.69 per eV per atom."]}, "run_times": {"this_calculation": ["PBEsol single point, 11 runs: from 5 s (10 atoms, 180 k-points, light settings) to 28 s (20 atoms, 96 k-points, spin-polarised, light settings) on 4 vCPUs (AMD EPYC), summing to 2.8 min.", "PBEsol single point (20 atoms, 96 k-points, spin-polarised, light settings): 13 s on 16 vCPUs (Intel Xeon).", "PBEsol relaxation (10 atoms, 192 k-points, 5 steps): 10 s on 4 vCPUs (AMD EPYC).", "PBEsol relaxation (10 atoms, 450 k-points, 4 steps): 7 s on 16 vCPUs (Intel Xeon).", "PBEsol single point with band energies (10 atoms, 224 k-points, bands at 138 k-points): 21 s on 4 vCPUs (AMD EPYC).", "Together these used 18 vCPU-minutes."]}}